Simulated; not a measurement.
{"formula": "Ce3Sn7", "space_group": "Cmmm", "property": "magnetic ground state among collinear orders", "method": {"name": "r²SCAN", "program": "dft", "known_error": "On compounds of Ce, Yb and the actinides in our tests, it told rightly whether a magnet has a net moment or is an antiferromagnet in 29 of 41, and gave moments to 30 of 43 that have no magnetic order."}, "notes": ["The moments are spins alone, and a site's is that within a sphere whose radius is about 0.4 of its atom's shortest bond.", "A label such as Ce1 counts that element's sites, in the structure's order.", "r²SCAN leaves the 4f electron of trivalent Ce at the Fermi level, which can make an insulator a metal. A partly filled 4f shell has several states in r²SCAN, and a calculation can end in one that is up to 0.1 eV per atom above the lowest.", "r²SCAN can give a metal moments that are too large, or that the real one lacks, and can choose the wrong order.", "The moment on Ce is the spin alone, without the orbital moment, which opposes the spin and is usually larger."], "caution": "Some of these results are doubtful; see the notes after them.", "values": {"magnetic_order": "antiferromagnetic", "kind_of_order_is_decided_in_this_method": true, "net_moment_μB_per_formula_unit": 0.0, "site_moments_μB": {"Ce1": [0.9, -0.9], "Ce2": [0.98, -0.98]}, "list_of_orders": [{"order": "the ground state's order (spins opposed in half of the Ce2–Ce2 pairs at 4.15 Å, all of the Ce1–Ce1 pairs at 4.65 Å and none of the Ce1–Ce2 pairs at 4.79 Å)", "energy_meV_per_magnetic_atom": -16.4}, {"order": "spins opposed in half of the Ce2–Ce2 pairs at 4.15 Å, all of the Ce1–Ce1 pairs at 4.65 Å and all of the Ce1–Ce2 pairs at 4.79 Å", "energy_meV_per_magnetic_atom": -12.1}, {"order": "spins opposed in all of the Ce2–Ce2 pairs at 4.15 Å, none of the Ce1–Ce1 pairs at 4.65 Å and none of the Ce1–Ce2 pairs at 4.79 Å", "energy_meV_per_magnetic_atom": -6.2}, {"order": "parallel spins", "energy_meV_per_magnetic_atom": 0}]}, "structure": {"cell": {"a": 4.554, "b": 26.01, "c": 4.639}, "sites": [["Ce", "2a", 0, 0, 0], ["Ce", "4i", 0, 0.183, 0], ["Sn", "2c", 0.5, 0, 0.5], ["Sn", "4i", 0, 0.4071, 0], ["Sn", "4j", 0, 0.0939, 0.5], ["Sn", "4j", 0, 0.2878, 0.5]], "relaxed_in": "r²SCAN", "starting_structure": "a calculated one from the Materials Project"}, "ground_state": {"method": "r²SCAN", "program": "dft", "energy_above_hull_meV_per_atom": 0}, "notes_on_the_results": {"notes": ["By their coarse meshes of k-points, the list's energies can be several meV off.", "Spins are opposed in half of the Ce2–Ce2 pairs at 4.16 Å and in all of the Ce1–Ce1 pairs at 4.55 Å.", "This is the lowest state found from 14 collinear starts. The list's distances and energies, per Ce, are from rougher runs with fewer k-points, on the structure relaxed from parallel spins. With the two compared states relaxed and with the full k-points, this state lies 8.9 meV per Ce below parallel spins. The list leaves out further states, from −4.3 up.", "Its bands and formation energy have no values with spin–orbit coupling, since the run with it ended with other moments than the run without, which may or may not be the coupling's doing.", "The sizes of their spin moments in μB with the coupling, and in brackets without it, are: Ce 0.91 (0.95)."]}}